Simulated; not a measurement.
{"formula": "YH2Cl", "space_group": "R-3m", "property": "Bader charges", "method": {"name": "r²SCAN+rVV10, with Bader's analysis of the density", "program": "our DFT code", "known_error": "In our tests on over 100 crystals, our DFT code's and VASP's mean charges of an element differed by 0.01 e in the median, and by about 0.3 e at most, in perchlorates, where our DFT code's match a calculation with all the electrons."}, "notes": ["A Bader charge is not an oxidation state: in a salt it's usually smaller, and in an alloy it also counts how the atoms share the space.", "Our own script averages the atoms' charges, and gives any maximum of the density on a bond between two like atoms of a non-metal or metalloid to those atoms.", "The remaining notes are on the crystal's structure and ground state.", "The gap in r²SCAN+rVV10 is typically 20 to 30% too narrow, by our tests."], "values": {"mean_charges_e": {"Y": 2.02, "H": -0.65, "Cl": -0.72}, "mean_basin_volumes_Å3": {"Y": 13.4, "H": 7.7, "Cl": 28.6}}, "structure": {"cell": {"a": 3.69, "c": 29.232}, "sites": [["Y", "6c", 0, 0, 0.1115], ["H", "6c", 0, 0, 0.1871], ["H", "6c", 0, 0, 0.4524], ["Cl", "6c", 0, 0, 0.2823]], "relaxed_in": "r²SCAN+rVV10", "starting_structure": "a calculated one, made by putting other elements into a structure from the Materials Project or the Crystallography Open Database and relaxing it with the learned potential PET-OMat"}, "ground_state": {"method": "r²SCAN+rVV10", "program": "our DFT code", "energy_above_hull_meV_per_atom": 0, "magnetic_order": "none"}, "run_times": {"this_property": ["Our DFT code, r²SCAN+rVV10 single point with Bader charges (8 atoms, 432 k-points): 13 s on 4 vCPUs (Intel Xeon)."]}}